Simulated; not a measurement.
{"formula": "C9H6O7Sr", "space_group": "P-1", "property": "effective masses", "method": {"name": "r²SCAN+rVV10 without spin–orbit coupling or phonons, as the bare bands' conductivity masses, averaged over each edge's carriers at 300 K", "program": "The DFT code and BoltzTraP2 26.3.1"}, "notes": ["A carrier's mass is the harmonic mean over directions.", "The distance to the next band is the least at one k-point, among the states within 0.1 eV of the edge.", "A density-of-states mass gives the effective density of states at 300 K, and can lie under the conductivity mass where a band isn't parabolic.", "Values are capped at 50 mₑ. A heavier mass is only rough, and the interpolation's noise can make it far too light.", "Coordinates of k are in the reciprocal axes of the conventional cell.", "The remaining notes are on the crystal's structure and ground state.", "The gap in r²SCAN+rVV10 is typically 20 to 30% too narrow, by our tests."], "caution": "Some of these results are doubtful; see the notes after them.", "structure": {"cell": {"a": 6.704, "b": 6.841, "c": 10.723, "alpha": 88.6, "beta": 83.07, "gamma": 73.5}, "sites": [["Sr", "2i", 0.2372, 0.2536, 0.0523], ["H", "2i", 0.2221, 0.1862, 0.6275], ["H", "2i", 0.2734, 0.6892, 0.6064], ["H", "2i", 0.3296, 0.8629, 0.8279], ["H", "2i", 0.4197, 0.2257, 0.3197], ["H", "2i", 0.4111, 0.6215, 0.8139], ["H", "2i", 0.469, 0.3239, 0.5826], ["C", "2i", 0.0137, 0.7858, 0.149], ["C", "2i", 0.0115, 0.7506, 0.5012], ["C", "2i", 0.0572, 0.2172, 0.6175], ["C", "2i", 0.0862, 0.7732, 0.2764], ["C", "2i", 0.1355, 0.245, 0.3836], ["C", "2i", 0.2237, 0.7121, 0.5134], ["C", "2i", 0.2993, 0.7349, 0.2891], ["C", "2i", 0.3667, 0.7039, 0.4077], ["C", "2i", 0.454, 0.742, 0.1773], ["O", "2i", 0.0762, 0.2692, 0.2787], ["O", "2i", 0.0984, 0.6377, 0.0739], ["O", "2i", 0.1327, 0.0639, 0.8776], ["O", "2i", 0.3319, 0.2147, 0.4029], ["O", "2i", 0.3744, 0.397, 0.8378], ["O", "2i", 0.408, 0.8898, 0.1035], ["O", "2i", 0.4572, 0.7479, 0.8084]], "relaxed_in": "r²SCAN+rVV10", "starting_structure": "a measured one from the Crystallography Open Database"}, "values": {"electron_mass_mₑ": 12, "electron_masses_by_direction_mₑ": {"at 7° from the normal to the bc plane": 5.8, "at 2° from b": 13, "at 2° from the normal to the ab plane": "over 50"}, "electron_density_of_states_mass_mₑ": 7.7, "effective_density_of_conduction_states_at_300_K_per_cm3": 5.4e+20, "conduction_bottom_at": "zone-boundary point k = (0, 0, 0.5)", "distance_to_the_next_conduction_band_eV": 0.11, "hole_mass_mₑ": 5.0, "hole_masses_by_direction_mₑ": {"at 24° from b": 2.6, "at 2° from [1−1−1]": 5.8, "at 31° from a": 25}, "hole_density_of_states_mass_mₑ": 5.8, "effective_density_of_valence_states_at_300_K_per_cm3": 3.5e+20, "valence_top_at": "Γ", "distance_to_the_next_valence_band_eV": 0.0}, "ground_state": {"method": "r²SCAN+rVV10", "program": "dft", "energy_above_hull_meV_per_atom": 132, "magnetic_order": "none"}, "notes_on_the_results": {"notes": ["The conduction band comes within 0.02 eV of its bottom at Γ too.", "Electrons, whose edge lies at the zone-boundary point k = (0, 0, 0.5): 5.79 mₑ at 7° from the normal to the bc plane, 12.7 at 2° from b and 150 at 2° from the normal to the ab plane, with a harmonic mean of 11.6. Their band comes within 0.02 eV of that edge at Γ, where the gap counts as direct. Their density-of-states mass, with all bands and valleys, is 7.70 mₑ. At the edge's own wavevector, the next band lies 0.26 eV higher. Among the states within 0.1 eV of the edge, that vertical distance falls to about 0.11 eV."], "on_the_method": {"known_error": "We have no test on bands as narrow as its electrons' and holes', whose masses depend strongly on the functional, and whose real carriers often hop as small polarons."}}, "run_times": {"this_property": ["r²SCAN+rVV10 single point with band energies, 4 runs (46 atoms, 24 k-points): from 18 s (bands at 61 k-points) to 42 s (bands at 320 k-points) on 16 vCPUs (AMD EPYC), summing to 2.2 min.", "BoltzTraP2, band interpolation and Boltzmann transport (46 atoms, 6 bands, 328 irreducible k-points): 4 s on 4 vCPUs (AMD EPYC).", "Together these used 36 vCPU-minutes."]}}